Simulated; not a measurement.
{"formula": "Y2NiRhO6", "space_group": "P2_1/c", "property": "magnetic moments under pressure", "method": {"name": "r²SCAN+U (U = 2.4 eV on Ni), from cells of slightly less and more volume with the shape and atoms relaxed, at 0 K", "program": "dft", "known_error": "In our tests of r²SCAN on three strongly magnetic metals, the net moment's fall with pressure was within 12% of the measured one in two of them, but three times too small in YFe₂, and in 29 crystals whose d ln m/d ln V was 1 or more, another meta-GGA found no magnetic order in half, and typically differed by a factor of two in the rest."}, "notes": ["The remaining notes are on the crystal's structure and ground state.", "r²SCAN+U can choose the wrong magnetic order, or give one to a crystal that really has none."], "caution": "The crystal's structure or ground state is in some doubt; see the notes after the results.", "values": {"log_moment_slope_with_log_volume": 0.57, "hydrostatic_bulk_modulus_GPa": 185}, "structure": {"cell": {"a": 5.267, "b": 5.665, "c": 9.142, "beta": 124.45}, "sites": [["Y", "4e", 0.2217, 0.0787, 0.7476], ["Ni", "2a", 0, 0, 0], ["Rh", "2d", 0.5, 0, 0.5], ["O", "4e", 0.1252, 0.1923, 0.4406], ["O", "4e", 0.2603, 0.7, 0.4396], ["O", "4e", 0.3729, 0.0414, 0.2523]], "relaxed_in": "r²SCAN+U (U = 2.4 eV on Ni)", "starting_structure": "a calculated one from the Alexandria database"}, "ground_state": {"method": "r²SCAN+U", "program": "dft", "energy_above_hull_meV_per_atom": 16, "magnetic_order": "ferrimagnetic", "kind_of_order_is_decided_in_this_method": false}, "notes_on_the_results": {"notes": ["With 2% less and more volume (steps of 0.02 in ln V), and the shape and atoms relaxed, in the same magnetic order, the pressure changes by +3.86 and −3.54 GPa, which is a bulk modulus of 185 GPa. Each 1% of volume changes a by 0.41%, b by 0.18% and c by 0.38%, and the angles too.", "The integral of the spin density's size, which is 0.26 μB per atom, changes by −1.25% when squeezed and by +1.02% when stretched, so d ln m/d ln V is 0.57. The net moment doesn't change.", "The remaining notes are on the crystal's structure and ground state.", "The magnetic order is undecided, since the lowest states are too close to rank with confidence.", "Against the structure on which the magnetic orders were first compared, the lowest one's relaxation strains the crystal by up to 1.4% and shifts atoms by up to 0.04 Å.", "The crystal comes out as a metal with its U, which suits insulators: a U favours moments, and an order of charges or orbitals that would open a gap can be missed.", "The ground state leaves out spin–orbit coupling, which is strong on Rh, and can change or remove the moments, and with them the order and any gap."]}, "run_times": {"this_property": ["r²SCAN+U relaxation in a fixed cell, 9 runs (20 atoms, 420 k-points, spin-polarised): from 56 s (2 steps) to 1.7 min (4 steps) on 16 vCPUs (AMD EPYC), summing to 13 min."]}}